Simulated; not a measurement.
{"formula": "Sr3In9Sn2", "space_group": "Immm", "property": "electric field gradients and quadrupole couplings", "method": {"name": "r²SCAN", "program": "dft", "known_error": "In our tests on 74 crystals, 83 quadrupole couplings of various elements lay typically 10% from the measured ones, and within 25% four times in five, though small ones can be far off."}, "notes": ["The gradients are for atoms at rest. Vzz is the tensor's principal value of largest size. A coupling is the size of eQVzz/h, for the isotope's tabulated quadrupole moment Q (Stone, IAEA, INDC(NDS)-0833, 2021). A site's number counts its element's sites in the structure's order.", "Spin–orbit coupling is left out, which can move the gradients at and beside In and Sn. In our tests it moved some heavy elements' by next to nothing, and Bi's in Bi₂Se₃ by over half.", "The remaining notes are on the crystal's structure and ground state.", "r²SCAN puts grey tin, the reference for Sn, about 0.1 eV per atom too far below white tin, the metal (against the real difference in Mehl et al., arXiv:2010.07168). So a metal's formation energy can be about 0.1 eV too high for each Sn atom, as our fit to measured intermetallics also finds, with a wide scatter. That changes its energy above the hull only where elemental Sn is a competing phase."], "caution": "Some of these results are doubtful; see the notes after them.", "structure": {"cell": {"a": 4.936, "b": 11.291, "c": 14.539}, "sites": [["Sr", "2a", 0, 0, 0], ["Sr", "4i", 0, 0, 0.3154], ["In", "2d", 0.5, 0, 0.5], ["In", "8l", 0, 0.2738, 0.1471], ["In", "8l", 0, 0.374, 0.3374], ["Sn", "4h", 0, 0.209, 0.5]], "relaxed_in": "r²SCAN", "starting_structure": "a calculated one from the Alexandria database"}, "values": {"sites": {"Sr1": {"Vzz_1e21_V_per_m2": -1.59, "asymmetry": 0.54, "isotope": "87Sr", "quadrupole_coupling_size_MHz": 11.7, "highest_NQR_line_MHz": 1.91}, "Sr2": {"Vzz_1e21_V_per_m2": 1.21, "asymmetry": 0.68, "isotope": "87Sr", "quadrupole_coupling_size_MHz": 8.96, "highest_NQR_line_MHz": 1.44}, "In1": {"Vzz_1e21_V_per_m2": -7.9, "asymmetry": 0.14, "Vzz_axis": "along c", "isotope": "115In", "quadrupole_coupling_size_MHz": 147, "highest_NQR_line_MHz": 24.5}, "In2": {"Vzz_1e21_V_per_m2": -6.98, "asymmetry": 0.62, "Vzz_axis": "at 57° to its shortest bond (to In)", "isotope": "115In", "quadrupole_coupling_size_MHz": 130, "highest_NQR_line_MHz": 21.0}, "In3": {"Vzz_1e21_V_per_m2": 3.51, "asymmetry": 0.04, "Vzz_axis": "towards a neighbouring Sn", "isotope": "115In", "quadrupole_coupling_size_MHz": 65.5, "highest_NQR_line_MHz": 10.9}, "Sn": {"Vzz_1e21_V_per_m2": -9.51, "asymmetry": 0.46}}}, "ground_state": {"method": "r²SCAN", "program": "dft", "energy_above_hull_meV_per_atom": 33, "magnetic_order": "none"}, "notes_on_the_results": {"notes": ["At In1, a coarser mesh of k-points changes the gradient by 5%.", "At In3, a coarser mesh of k-points changes the gradient by 6%.", "By Löwdin's projections, In1's p orbital along the axis of Vzz holds 0.69 electrons, and the two across it 0.55 each on average; In2's p orbital along the axis of Vzz holds 0.75 electrons, and the two across it 0.61 each on average; In3's p orbital along the axis of Vzz holds 0.67 electrons, and the two across it 0.74 each on average. These counts move charge from anions to cations, so they compare only between sites with like neighbours, and to about 0.03 electron. In our tests an imbalance of under 0.2 electron followed the gradient poorly.", "At Sr1, Sr2 and Sn, a coarser mesh of k-points may change the gradient by up to a quarter, or by 0.04 × 10²¹ V/m² where it is small."]}, "run_times": {"this_property": ["r²SCAN single point with electric field gradients, 2 runs (14 atoms): 15 s (288 k-points) and 16 s (432 k-points) on 16 vCPUs (Intel Xeon).", "r²SCAN single point (14 atoms, 288 k-points): 35 s on 16 vCPUs (Intel Xeon).", "Together these used 18 vCPU-minutes."]}}